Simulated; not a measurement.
{"formula": "Np2AsH2S", "space_group": "P-3m1", "property": "magnetic ground state among collinear orders", "method": {"name": "r²SCAN", "program": "dft", "known_error": "On compounds of Ce, Yb and the actinides in our tests, it told rightly whether a magnet has a net moment or is an antiferromagnet in 29 of 41, and gave moments to 30 of 43 that have no magnetic order."}, "notes": ["The moments are spins alone, and a site's is that within a sphere whose radius is about 0.4 of its atom's shortest bond.", "The values with spin–orbit coupling rest on a further run, with no atom moved and the spins started along c. All the others leave it out. A small change in an actinide's spin doesn't show that the coupling matters little.", "A partly filled 5f shell has several states in r²SCAN, and a calculation can end in one that is up to 0.1 eV per atom above the lowest, with another gap and another ranking of the magnetic orders. In our tests, r²SCAN's volumes for metals with moments on uranium, plutonium or americium ran from 6% too small to 15% too large.", "The moments on neptunium are the spins alone, without the orbital moment, which opposes the spin and is usually as large or larger. The real moments on neptunium, and their order, may be quite different, and in many such metals they vanish.", "The fillings of the 5f orbitals in these states weren't compared, so some of the difference between them may not be a coupling of the spins.", "DFT can miss strong correlation in the 5f bands of neptunium, so the real states at the Fermi level may be quite different.", "r²SCAN can give a metal moments that are too large, or that the real one lacks, and can choose the wrong order."], "caution": "Some of these results are doubtful; see the notes after them.", "values": {"magnetic_order": "antiferromagnetic", "kind_of_order_is_decided_in_this_method": true, "net_moment_μB_per_formula_unit": 0.0, "site_moments_μB": {"Np": [3.01, -3.01], "As": [0.09, -0.09]}, "with_spin_orbit": {"sizes_of_spin_moments_μB": {"Np": 2.83}}, "without_it_on_the_same_k_points": {"sizes_of_spin_moments_μB": {"Np": 3.01}}, "list_of_orders_from_another_structure_or_filling": [{"order": "the ground state's order (spins opposed in 2/3 of the Np–Np pairs at 3.89 Å, 1/3 at 4.32 Å, 2/3 at 4.38 Å, all at 5.81 Å and none at 5.86 Å)", "energy_meV_per_magnetic_atom": -189}, {"order": "spins opposed in 2/3 of the Np–Np pairs at 3.89 Å, 2/3 at 4.32 Å, 1/3 at 4.38 Å, none at 5.81 Å and all at 5.86 Å", "energy_meV_per_magnetic_atom": -180}, {"order": "spins opposed in 2/3 of the Np–Np pairs at 3.89 Å, 1/3 at 4.32 Å, 1/3 at 4.38 Å, all at 5.81 Å and all at 5.86 Å", "energy_meV_per_magnetic_atom": -178}, {"order": "spins opposed in 2/3 of the Np–Np pairs at 3.89 Å, 2/3 at 4.32 Å, 2/3 at 4.38 Å, none at 5.81 Å and none at 5.86 Å", "energy_meV_per_magnetic_atom": -59}, {"order": "parallel spins", "energy_meV_per_magnetic_atom": 0}]}, "structure": {"cell": {"a": 3.888, "c": 7.592}, "sites": [["Np", "2d", "1/3", "2/3", 0.2549], ["As", "1a", 0, 0, 0], ["H", "2d", "1/3", "2/3", 0.7384], ["S", "1b", 0, 0, 0.5]], "relaxed_in": "r²SCAN", "starting_structure": "a calculated one from the Alexandria database"}, "ground_state": {"method": "r²SCAN", "program": "dft", "energy_above_hull_meV_per_atom": 11}, "notes_on_the_results": {"notes": ["By their coarse meshes of k-points, the list's energies can be several meV off.", "The runs in the list of orders had another structure, spin state or filling of the orbitals than the ground state, so their energies don't measure the coupling of its spins.", "Spins are opposed in 2/3 of the Np–Np pairs at 3.89 Å and in 1/3 at 4.35 Å. The spins form alternating (011) layers, 3.1 Å apart. The pairs that S bridges at over 140° are Np–S–Np at 5.83 Å (180°), all opposed.", "This is the lowest state found from nine collinear starts. The list's distances and energies, per Np, are from rougher runs with fewer k-points, on the structure to which parallel spins first relaxed. With the two compared states relaxed and with the full k-points, this state lies 98 meV per Np below parallel spins. The list leaves out further states, from −30 up.", "Parallel spins gain 105 meV per Np by a distortion that changes the crystal's symmetry, to which an opposed order led, and the comparison allows for that. Much of that gain may come from another filling of the f orbitals, and not from the atoms' moves.", "In its magnetic order, a distortion strains the crystal by up to 0.4%, which is averaged out in the structure that is given."]}}